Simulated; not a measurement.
{"material": "MgAg on Ge(110)", "family": "metallic compounds on silicon and germanium", "design": {"semiconductor": "Ge", "face": "(110)", "contact": "MgAg"}, "name": "MgAg on Ge(110)", "semiconductor": "Ge", "semiconductor_face": "(110)", "contact": "MgAg", "contact_structure": "relaxed from COD 1509456", "contact_space_group": "Pm-3m", "spin": "none, so any magnetic order is left out", "terminating_element": null, "segregated_element": null, "method": "Periodic cells of alternating semiconductor and contact, each with two interfaces and its own orientation of the contact, which takes the strain. The learned potential PET-MAD chose each cell's endings and arrangement. Our DFT code then relaxed all but the semiconductor's middle in r²SCAN (PAW, 480 eV). A barrier joins r²SCAN's Fermi level to the bulk's HSE06 band edges through the electrostatic potential in that middle, with spin–orbit coupling in the valence edge. It and the interface energy are means of the cell's two interfaces. The interface energy is against the bulk semiconductor and the strained contact, whose strain energy is the learned potential's, at the chemical potentials given, which are in the middle of any range that is left free, and against the pure element for any added atoms. That with no reservoir has each cell at the potentials that favour it least, of those that the two crystals allow. A relaxation has settled once its forces are under 0.12 eV/Å and the next step promises under 0.03 eV, or once they are under 0.35 eV/Å and two steps have gained under 0.03 eV.", "check_against_measurements": {"summary": "This method failed its comparison with measurements on such contacts. Against published barriers of 12 compound contacts on Si and Ge, half of them sputtered nitrides and most with one reading, it was 0.30 eV off (root mean square). The difference between two contacts was 0.36 eV off, which is worse than the 0.26 eV of predicting none, and had the right sign in only 7 of 18 pairs that differ by 0.2 eV or more. Three of the nitrides, including the worst miss, had an amorphous layer at the interface, which the calculation lacks, but it fails without them too. SiGe and interface energies are unchecked. So these values are this method's, and aren't known to be a real contact's.", "properties": {}}, "known_limit": "In the comparison with measurements, six of the seven contacts on Ge whose electron barriers were calculated under 0.35 eV measure 0.49 to 0.60 eV. So a low calculated electron barrier on Ge, or a high one for holes, is probably not a real contact's.", "notes": ["every interface is clean and at 0 K; the search lets the outer 3 to 4 Å of each crystal mix, which for a reactive metal can take up most or all of the contact, as that may be only 11 Å thick", "the search is short and can miss the lowest arrangement, and the barriers have no image lowering or band bending", "the k-mesh is shifted to leave out the zone's centre, so states at a band's very edge aren't sampled; a negative barrier means that the Fermi level lies in the band, and its size is rough", "VASP supplied the band edges' small steps from the k-mesh to the true extrema, and the spin–orbit shift"], "electron_barrier_eV": 0.63, "hole_barrier_eV": 0.03, "hse06_band_gap_eV": 0.65, "interface_energy_J_per_m2": 0.55, "interface_energy_with_no_reservoir_J_per_m2": 0.68, "values_are": "means over the cells", "cells_without_a_result": 0, "barrier_standard_error_eV": 0.1, "barrier_standard_error_is": "from the 0.14 eV by which such a contact's cells usually scatter", "chemical_potentials_against_the_elements_eV": {"Ge": 0.0, "Mg": -0.21, "Ag": -0.21}, "cells": [{"contact_face": "(110)", "contact_strains_percent": [-0.8, -0.8], "area_angstrom2": 45.6, "formula": "Ag15Ge53Mg18", "electron_barrier_eV": 0.63, "hole_barrier_eV": 0.02, "interface_energy_J_per_m2": 0.49, "k_mesh": [6, 4, 1], "largest_force_eV_per_angstrom": 0.045, "relaxation_settled": true, "thickest_mixed_layer_angstrom": 0.3, "contact_atoms": 33, "contact_atoms_over_3.6_angstrom_from_the_semiconductors": 20, "structure_from_the_learned_potential": {"lattice_angstrom": [[0.0, 5.676, 0.0], [-8.027, 0.0, 0.0], [-0.065, -0.018, 40.142]], "species": ["Mg", "Mg", "Mg", "Ag", "Ag", "Ag", "Ag", "Ag", "Mg", "Mg", "Mg", "Ge", "Ge", "Ge", "Ge", "Ge", "Ge", "Ge", "Ge", "Ge", "Ge", "Ge", "Ge", "Ge", "Ge", "Ge", "Ge", "Ge", "Ge", "Ge", "Ge", "Ge", "Ge", "Ge", "Ge", "Ge", "Ge", "Ge", "Ge", "Ge", "Ge", "Ge", "Ge", "Ge", "Ge", "Ge", "Ge", "Ge", "Ge", "Ge", "Ge", "Ge", "Ge", "Ge", "Ge", "Ge", "Ge", "Ge", "Ge", "Ge", "Ge", "Ge", "Ge", "Mg", "Mg", "Ge", "Mg", "Ag", "Mg", "Ag", "Ag", "Mg", "Ag", "Mg", "Mg", "Ag", "Mg", "Ag", "Mg", "Ag", "Mg", "Ag", "Mg", "Ag", "Mg", "Ag"], "cartesian_positions_angstrom": [[-3.013, 0.718, -16.694], [-0.287, 2.704, -16.558], [-5.734, 4.399, -16.549], [-3.009, 3.558, -16.544], [-0.31, 5.589, -16.482], [-5.719, 1.512, -16.482], [-1.764, 1.628, -14.424], [-4.258, 5.476, -14.421], [-4.405, 2.581, -14.248], [-1.62, 4.527, -14.242], [-7.027, 0.721, -13.943], [-7.948, 4.371, -12.124], [-6.096, 2.736, -12.123], [-1.972, 2.796, -12.106], [-4.04, 4.302, -12.104], [-1.987, 1.408, -10.069], [-4.031, 5.692, -10.069], [-8.009, 5.659, -10.037], [-6.034, 1.444, -10.038], [-2.009, 2.827, -8.045], [-4.009, 4.271, -8.046], [-6.016, 2.842, -8.023], [-0.003, 4.255, -8.024], [-6.02, 1.419, -6.02], [-2.007, 1.419, -6.02], [-4.013, 0.0, -6.02], [0.0, 0.0, -6.02], [-4.013, 4.257, -4.013], [0.0, 4.257, -4.013], [-2.007, 2.838, -4.013], [-6.02, 2.838, -4.013], [-2.007, 1.419, -2.007], [-6.02, 1.419, -2.007], [0.0, 0.0, -2.007], [-4.013, 0.0, -2.007], [0.0, 4.257, 0.0], [-4.013, 4.257, 0.0], [-6.02, 2.838, 0.0], [-2.007, 2.838, 0.0], [-6.02, 1.419, 2.007], [-2.007, 1.419, 2.007], [-4.013, 0.0, 2.007], [0.0, 0.0, 2.007], [-4.013, 4.257, 4.013], [0.0, 4.257, 4.013], [-2.007, 2.838, 4.013], [-6.02, 2.838, 4.013], [-2.007, 1.419, 6.02], [-6.02, 1.419, 6.02], [0.0, 0.0, 6.02], [-4.013, 0.0, 6.02], [-4.018, 4.246, 8.017], [-2.002, 2.839, 8.027], [-0.0, 4.274, 8.047], [-6.029, 2.828, 8.04], [-4.004, 5.649, 10.025], [-2.036, 1.436, 10.042], [-0.022, 0.02, 10.072], [-5.998, 1.404, 10.059], [-0.036, 4.177, 12.031], [-5.949, 2.78, 12.102], [-3.946, 4.392, 12.122], [-2.132, 2.714, 12.136], [-3.016, 0.68, 13.997], [-0.48, 2.458, 14.27], [-0.237, 5.366, 14.291], [-5.598, 4.448, 14.293], [-5.838, 1.549, 14.392], [-1.79, 4.473, 16.476], [-7.158, 3.515, 16.481], [-4.358, 5.595, 16.503], [-4.401, 2.697, 16.547], [-1.801, 1.645, 16.661], [-7.096, 0.689, 16.659], [-3.094, 0.698, 18.947], [-3.081, 3.552, 18.922], [-0.388, 2.603, 18.886], [-0.445, 5.417, 18.88], [-5.76, 4.506, 18.836], [-5.718, 1.67, 18.921], [-1.726, 4.518, 21.27], [-1.7, 1.697, 21.222], [-7.092, 0.7, 21.24], [-7.081, 3.546, 21.184], [-4.421, 2.56, 21.274], [-4.46, 5.37, 21.222]]}, "structure_relaxed_in_r2scan": {"lattice_angstrom": [[0.0, 5.676, 0.0], [-8.027, 0.0, 0.0], [-0.048, -0.0, 40.304]], "species": ["Mg", "Mg", "Mg", "Ag", "Ag", "Ag", "Ag", "Ag", "Mg", "Mg", "Mg", "Ge", "Ge", "Ge", "Ge", "Ge", "Ge", "Ge", "Ge", "Ge", "Ge", "Ge", "Ge", "Ge", "Ge", "Ge", "Ge", "Ge", "Ge", "Ge", "Ge", "Ge", "Ge", "Ge", "Ge", "Ge", "Ge", "Ge", "Ge", "Ge", "Ge", "Ge", "Ge", "Ge", "Ge", "Ge", "Ge", "Ge", "Ge", "Ge", "Ge", "Ge", "Ge", "Ge", "Ge", "Ge", "Ge", "Ge", "Ge", "Ge", "Ge", "Ge", "Ge", "Mg", "Mg", "Ge", "Mg", "Ag", "Mg", "Ag", "Ag", "Mg", "Ag", "Mg", "Mg", "Ag", "Mg", "Ag", "Mg", "Ag", "Mg", "Ag", "Mg", "Ag", "Mg", "Ag"], "cartesian_positions_angstrom": [[-3.025, 0.712, -16.725], [-0.291, 2.697, -16.613], [-5.739, 4.4, -16.596], [-3.008, 3.564, -16.581], [-0.318, 5.585, -16.457], [-5.743, 1.505, -16.446], [-1.756, 1.639, -14.44], [-4.284, 5.483, -14.42], [-4.409, 2.581, -14.218], [-1.632, 4.537, -14.196], [-7.039, 0.736, -13.874], [-7.934, 4.38, -12.101], [-6.087, 2.735, -12.094], [-1.95, 2.792, -12.096], [-4.028, 4.296, -12.092], [-1.982, 1.404, -10.054], [-4.026, 5.691, -10.054], [-8.003, 5.658, -10.018], [-6.028, 1.442, -10.019], [-2.01, 2.832, -8.038], [-4.004, 4.264, -8.037], [-6.008, 2.85, -8.015], [-0.002, 4.246, -8.017], [-6.02, 1.419, -6.02], [-2.007, 1.419, -6.02], [-4.013, 0.0, -6.02], [0.0, 0.0, -6.02], [-4.013, 4.257, -4.013], [0.0, 4.257, -4.013], [-2.007, 2.838, -4.013], [-6.02, 2.838, -4.013], [-2.007, 1.419, -2.007], [-6.02, 1.419, -2.007], [0.0, 0.0, -2.007], [-4.013, 0.0, -2.007], [0.0, 4.257, 0.0], [-4.013, 4.257, 0.0], [-6.02, 2.838, 0.0], [-2.007, 2.838, 0.0], [-6.02, 1.419, 2.007], [-2.007, 1.419, 2.007], [-4.013, 0.0, 2.007], [0.0, 0.0, 2.007], [-4.013, 4.257, 4.013], [0.0, 4.257, 4.013], [-2.007, 2.838, 4.013], [-6.02, 2.838, 4.013], [-2.007, 1.419, 6.02], [-6.02, 1.419, 6.02], [0.0, 0.0, 6.02], [-4.013, 0.0, 6.02], [-4.023, 4.238, 8.006], [-2.003, 2.844, 8.018], [-0.001, 4.266, 8.034], [-6.032, 2.829, 8.032], [-4.007, 5.65, 10.001], [-2.042, 1.437, 10.024], [-0.03, 0.02, 10.044], [-6.003, 1.401, 10.039], [-0.047, 4.173, 11.99], [-5.966, 2.783, 12.076], [-3.963, 4.388, 12.09], [-2.143, 2.712, 12.117], [-3.014, 0.678, 13.932], [-0.471, 2.468, 14.247], [-0.228, 5.384, 14.201], [-5.602, 4.457, 14.276], [-5.839, 1.563, 14.363], [-1.781, 4.489, 16.438], [-7.156, 3.495, 16.53], [-4.357, 5.616, 16.497], [-4.4, 2.704, 16.52], [-1.81, 1.681, 16.7], [-7.106, 0.678, 16.626], [-3.082, 0.675, 18.976], [-3.071, 3.532, 18.949], [-0.369, 2.598, 18.949], [-0.433, 5.412, 18.882], [-5.755, 4.508, 18.884], [-5.7, 1.662, 18.921], [-1.708, 4.513, 21.318], [-1.713, 1.701, 21.282], [-7.082, 0.694, 21.301], [-7.077, 3.545, 21.247], [-4.424, 2.567, 21.344], [-4.425, 5.37, 21.29]]}}, {"contact_face": "(100)", "contact_strains_percent": [5.2, -0.8], "area_angstrom2": 68.3, "formula": "Ag24Ge78Mg30", "electron_barrier_eV": 0.62, "hole_barrier_eV": 0.03, "interface_energy_J_per_m2": 0.61, "k_mesh": [4, 4, 1], "largest_force_eV_per_angstrom": 0.052, "relaxation_settled": true, "thickest_mixed_layer_angstrom": 0.0, "contact_atoms": 54, "contact_atoms_over_3.6_angstrom_from_the_semiconductors": 38, "structure_from_the_learned_potential": {"lattice_angstrom": [[4.013, 5.676, 0.0], [-8.027, 5.676, 0.0], [4.635, 0.889, 41.232]], "species": ["Mg", "Mg", "Mg", "Mg", "Mg", "Mg", "Ag", "Ag", "Ag", "Ag", "Ag", "Ag", "Mg", "Mg", "Mg", "Mg", "Mg", "Mg", "Ge", "Ge", "Ge", "Ge", "Ge", "Ge", "Ge", "Ge", "Ge", "Ge", "Ge", "Ge", "Ge", "Ge", "Ge", "Ge", "Ge", "Ge", "Ge", "Ge", "Ge", "Ge", "Ge", "Ge", "Ge", "Ge", "Ge", "Ge", "Ge", "Ge", "Ge", "Ge", "Ge", "Ge", "Ge", "Ge", "Ge", "Ge", "Ge", "Ge", "Ge", "Ge", "Ge", "Ge", "Ge", "Ge", "Ge", "Ge", "Ge", "Ge", "Ge", "Ge", "Ge", "Ge", "Ge", "Ge", "Ge", "Ge", "Ge", "Ge", "Ge", "Ge", "Ge", "Ge", "Ge", "Ge", "Ge", "Ge", "Ge", "Ge", "Ge", "Ge", "Ge", "Ge", "Ge", "Ge", "Ge", "Ge", "Mg", "Mg", "Mg", "Mg", "Mg", "Mg", "Ag", "Ag", "Ag", "Ag", "Ag", "Ag", "Mg", "Mg", "Mg", "Mg", "Mg", "Mg", "Ag", "Ag", "Ag", "Ag", "Ag", "Ag", "Mg", "Mg", "Mg", "Mg", "Mg", "Mg", "Ag", "Ag", "Ag", "Ag", "Ag", "Ag"], "cartesian_positions_angstrom": [[-2.962, 9.276, -17.475], [-4.98, 6.439, -17.449], [0.321, 2.68, -17.41], [2.385, 5.497, -17.394], [-2.237, 4.53, -17.394], [-0.31, 7.378, -17.382], [-7.281, 5.99, -15.909], [-5.344, 8.778, -15.907], [-4.594, 4.112, -15.888], [-2.699, 6.889, -15.888], [-2.059, 2.126, -15.733], [0.139, 5.078, -15.714], [-2.972, 9.293, -14.436], [0.345, 2.507, -14.259], [-2.262, 4.691, -14.222], [-4.988, 6.43, -14.068], [-0.365, 7.386, -14.062], [2.445, 5.504, -14.046], [-2.018, 2.669, -12.321], [0.029, 4.417, -12.302], [-4.066, 4.406, -12.173], [-5.955, 8.366, -12.153], [-1.964, 8.467, -12.078], [-4.061, 9.98, -12.064], [-2.005, 1.444, -10.12], [0.006, 5.655, -10.115], [-3.999, 5.675, -10.05], [-6.028, 7.089, -10.044], [-1.995, 7.101, -10.039], [4.006, 5.671, -10.028], [-2.006, 2.828, -8.059], [0.0, 4.266, -8.058], [1.997, 2.828, -8.033], [-4.002, 4.268, -8.036], [-1.996, 8.519, -8.025], [-4.022, 9.926, -8.022], [-2.007, 7.095, -6.02], [-6.02, 7.095, -6.02], [2.007, 7.095, -6.02], [-4.013, 5.676, -6.02], [-8.027, 5.676, -6.02], [0.0, 5.676, -6.02], [-4.013, 4.257, -4.013], [-4.013, 9.932, -4.013], [0.0, 4.257, -4.013], [-2.007, 8.514, -4.013], [-6.02, 8.514, -4.013], [-2.007, 2.838, -4.013], [-2.007, 7.095, -2.007], [-6.02, 7.095, -2.007], [2.007, 7.095, -2.007], [-4.013, 5.676, -2.007], [-8.027, 5.676, -2.007], [0.0, 5.676, -2.007], [-4.013, 4.257, 0.0], [-4.013, 9.932, 0.0], [0.0, 4.257, 0.0], [-2.007, 8.514, 0.0], [-6.02, 8.514, 0.0], [-2.007, 2.838, 0.0], [-2.007, 7.095, 2.007], [-6.02, 7.095, 2.007], [2.007, 7.095, 2.007], [-4.013, 5.676, 2.007], [-8.027, 5.676, 2.007], [0.0, 5.676, 2.007], [-4.013, 4.257, 4.013], [-4.013, 9.932, 4.013], [0.0, 4.257, 4.013], [-2.007, 8.514, 4.013], [-6.02, 8.514, 4.013], [-2.007, 2.838, 4.013], [-2.007, 7.095, 6.02], [-6.02, 7.095, 6.02], [2.007, 7.095, 6.02], [-4.013, 5.676, 6.02], [-8.027, 5.676, 6.02], [0.0, 5.676, 6.02], [-4.026, 9.924, 8.023], [-4.005, 4.266, 8.033], [-1.999, 8.518, 8.025], [1.993, 2.826, 8.034], [-0.003, 4.266, 8.059], [-2.009, 2.827, 8.06], [-4.026, 11.341, 10.033], [-2.0, 7.096, 10.035], [-4.004, 5.675, 10.045], [-6.035, 7.086, 10.044], [-0.0, 5.651, 10.12], [-2.01, 1.438, 10.119], [-4.067, 9.971, 12.068], [-1.966, 8.464, 12.07], [-4.075, 4.399, 12.156], [-5.965, 8.355, 12.158], [0.018, 4.413, 12.309], [-2.028, 2.671, 12.311], [2.401, 5.447, 14.05], [-0.411, 7.323, 14.055], [-5.023, 6.38, 14.066], [0.301, 2.447, 14.235], [-2.32, 4.644, 14.238], [-3.016, 9.222, 14.435], [-2.105, 2.085, 15.717], [0.085, 5.009, 15.72], [-2.73, 6.84, 15.903], [-4.648, 4.04, 15.901], [-7.317, 5.932, 15.9], [-5.395, 8.722, 15.9], [-0.346, 7.318, 17.39], [2.343, 5.448, 17.386], [-2.29, 4.473, 17.407], [0.27, 2.618, 17.402], [-5.021, 6.38, 17.448], [-3.016, 9.222, 17.479], [-2.028, 2.118, 19.029], [-7.375, 5.926, 19.016], [-4.666, 4.015, 19.038], [0.014, 4.972, 19.024], [-5.388, 8.752, 19.029], [-2.672, 6.846, 19.026], [2.348, 5.436, 20.618], [-3.029, 9.224, 20.618], [-0.342, 7.324, 20.614], [0.315, 2.601, 20.616], [-5.022, 6.386, 20.618], [-2.332, 4.488, 20.615], [-2.006, 2.112, 22.216], [-7.353, 5.923, 22.202], [-4.708, 4.021, 22.192], [0.025, 4.962, 22.205], [-5.38, 8.742, 22.21], [-2.695, 6.867, 22.206]]}, "structure_relaxed_in_r2scan": {"lattice_angstrom": [[4.013, 5.676, 0.0], [-8.027, 5.676, 0.0], [4.614, 0.875, 41.041]], "species": ["Mg", "Mg", "Mg", "Mg", "Mg", "Mg", "Ag", "Ag", "Ag", "Ag", "Ag", "Ag", "Mg", "Mg", "Mg", "Mg", "Mg", "Mg", "Ge", "Ge", "Ge", "Ge", "Ge", "Ge", "Ge", "Ge", "Ge", "Ge", "Ge", "Ge", "Ge", "Ge", "Ge", "Ge", "Ge", "Ge", "Ge", "Ge", "Ge", "Ge", "Ge", "Ge", "Ge", "Ge", "Ge", "Ge", "Ge", "Ge", "Ge", "Ge", "Ge", "Ge", "Ge", "Ge", "Ge", "Ge", "Ge", "Ge", "Ge", "Ge", "Ge", "Ge", "Ge", "Ge", "Ge", "Ge", "Ge", "Ge", "Ge", "Ge", "Ge", "Ge", "Ge", "Ge", "Ge", "Ge", "Ge", "Ge", "Ge", "Ge", "Ge", "Ge", "Ge", "Ge", "Ge", "Ge", "Ge", "Ge", "Ge", "Ge", "Ge", "Ge", "Ge", "Ge", "Ge", "Ge", "Mg", "Mg", "Mg", "Mg", "Mg", "Mg", "Ag", "Ag", "Ag", "Ag", "Ag", "Ag", "Mg", "Mg", "Mg", "Mg", "Mg", "Mg", "Ag", "Ag", "Ag", "Ag", "Ag", "Ag", "Mg", "Mg", "Mg", "Mg", "Mg", "Mg", "Ag", "Ag", "Ag", "Ag", "Ag", "Ag"], "cartesian_positions_angstrom": [[-2.94, 9.279, -17.425], [-4.97, 6.445, -17.381], [0.318, 2.692, -17.346], [2.384, 5.52, -17.315], [-2.216, 4.537, -17.316], [-0.308, 7.368, -17.292], [-7.264, 5.973, -15.881], [-5.314, 8.791, -15.882], [-4.6, 4.114, -15.856], [-2.713, 6.91, -15.849], [-2.056, 2.149, -15.654], [0.157, 5.051, -15.644], [-2.966, 9.293, -14.421], [0.378, 2.514, -14.268], [-2.278, 4.692, -14.219], [-4.988, 6.438, -14.053], [-0.38, 7.393, -14.053], [2.484, 5.496, -14.047], [-2.042, 2.698, -12.281], [0.02, 4.391, -12.265], [-4.073, 4.4, -12.139], [-5.976, 8.379, -12.116], [-1.973, 8.476, -12.054], [-4.062, 9.961, -12.05], [-2.008, 1.427, -10.094], [-0.004, 5.664, -10.089], [-4.008, 5.686, -10.03], [-6.038, 7.083, -10.024], [-2.008, 7.103, -10.023], [4.008, 5.662, -10.02], [-2.012, 2.836, -8.051], [-0.0, 4.255, -8.048], [1.999, 2.828, -8.025], [-4.01, 4.266, -8.029], [-2.0, 8.523, -8.021], [-4.026, 9.924, -8.02], [-2.007, 7.095, -6.02], [-6.02, 7.095, -6.02], [2.007, 7.095, -6.02], [-4.013, 5.676, -6.02], [-8.027, 5.676, -6.02], [0.0, 5.676, -6.02], [-4.013, 4.257, -4.013], [-4.013, 9.932, -4.013], [0.0, 4.257, -4.013], [-2.007, 8.514, -4.013], [-6.02, 8.514, -4.013], [-2.007, 2.838, -4.013], [-2.007, 7.095, -2.007], [-6.02, 7.095, -2.007], [2.007, 7.095, -2.007], [-4.013, 5.676, -2.007], [-8.027, 5.676, -2.007], [0.0, 5.676, -2.007], [-4.013, 4.257, 0.0], [-4.013, 9.932, 0.0], [0.0, 4.257, 0.0], [-2.007, 8.514, 0.0], [-6.02, 8.514, 0.0], [-2.007, 2.838, 0.0], [-2.007, 7.095, 2.007], [-6.02, 7.095, 2.007], [2.007, 7.095, 2.007], [-4.013, 5.676, 2.007], [-8.027, 5.676, 2.007], [0.0, 5.676, 2.007], [-4.013, 4.257, 4.013], [-4.013, 9.932, 4.013], [0.0, 4.257, 4.013], [-2.007, 8.514, 4.013], [-6.02, 8.514, 4.013], [-2.007, 2.838, 4.013], [-2.007, 7.095, 6.02], [-6.02, 7.095, 6.02], [2.007, 7.095, 6.02], [-4.013, 5.676, 6.02], [-8.027, 5.676, 6.02], [0.0, 5.676, 6.02], [-4.02, 9.924, 8.025], [-4.005, 4.268, 8.031], [-1.994, 8.522, 8.025], [2.003, 2.826, 8.033], [0.005, 4.26, 8.055], [-2.007, 2.838, 8.052], [-4.012, 11.339, 10.031], [-2.001, 7.112, 10.035], [-3.994, 5.686, 10.036], [-6.027, 7.082, 10.036], [0.003, 5.67, 10.102], [-2.0, 1.434, 10.099], [-4.053, 9.968, 12.066], [-1.96, 8.489, 12.071], [-4.051, 4.396, 12.139], [-5.96, 8.368, 12.143], [0.042, 4.393, 12.285], [-2.02, 2.703, 12.286], [2.424, 5.438, 14.071], [-0.437, 7.335, 14.078], [-5.02, 6.378, 14.078], [0.317, 2.455, 14.264], [-2.344, 4.631, 14.276], [-3.018, 9.224, 14.448], [-2.121, 2.1, 15.685], [0.089, 4.998, 15.681], [-2.738, 6.855, 15.904], [-4.674, 4.033, 15.912], [-7.292, 5.916, 15.897], [-5.386, 8.717, 15.902], [-0.34, 7.303, 17.357], [2.347, 5.46, 17.34], [-2.281, 4.465, 17.382], [0.254, 2.618, 17.366], [-5.023, 6.38, 17.424], [-3.03, 9.223, 17.468], [-2.039, 2.098, 18.993], [-7.375, 5.934, 18.965], [-4.667, 4.015, 18.992], [0.036, 4.976, 18.981], [-5.416, 8.743, 18.977], [-2.676, 6.842, 18.989], [2.358, 5.427, 20.553], [-3.053, 9.224, 20.56], [-0.344, 7.324, 20.542], [0.294, 2.602, 20.553], [-5.032, 6.38, 20.559], [-2.318, 4.483, 20.542], [-2.018, 2.093, 22.134], [-7.351, 5.934, 22.109], [-4.715, 4.014, 22.106], [0.045, 4.962, 22.126], [-5.413, 8.727, 22.127], [-2.702, 6.863, 22.114]]}}], "notes_on_the_results": {"notes": ["the search could add or remove atoms at the chemical potentials given, as if from a reservoir, and the interface energy includes what that gained; had the two crystals been their only source, with pure elements left over, the same cells would give 0.68 J/m², or less if those elements reacted in turn"]}, "run_times": ["structure search with the learned potential PET-MAD, 3 runs (86 to 132 atoms): 287 to 609 s each on 16 vCPUs (AMD EPYC).", "r²SCAN relaxation in our DFT code, 2 runs (86 to 132 atoms): 110 to 117 s each on 16 vCPUs (AMD EPYC).", "r²SCAN single point in our DFT code (86 atoms): 473 s on 16 vCPUs (AMD EPYC).", "r²SCAN single point in our DFT code (132 atoms): 260 s on 16 vCPUs (AMD EPYC)."]}